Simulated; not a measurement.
{"reaction": "Sn(iPr)(NMe2)3 + HF → SnF(NMe2)3 + C3H8", "what": "Exchange of iPr in tris(dimethylamido)(isopropyl)tin with HF, in the gas", "ligands": {"iPr": "isopropyl", "NMe2": "dimethylamido"}, "about": "Each species is calculated as one uncharged molecule in vacuum, in its lowest form found, whatever its form in a real solid, liquid or vapour. Molecules are chosen to fill series, and some have never been made.", "series": ["Exchange of X in Sn(NMe2)3X with HF, in the gas", "Exchange of iPr in Sn(iPr)(NMe2)3 with a co-reactant, in the gas"], "method": {"program": "The DFT code, in Gaussian basis sets, with all electrons and scalar relativity (X2C).", "structures": "Shapes, conformers and spins were searched with the learned potential OrbMol-v2. The lowest few of each spin were then relaxed in PBE0-D3(BJ), which also gave the harmonic vibrations. That used x2c-TZVPPall on C and H, and the energies' basis on other atoms.", "energies": "Single points on those structures, each with a search for lower electronic states, in x2c-TZVPPall (quadruple zeta from K on) with added diffuse functions, and with no counterpoise correction. Open shells are unrestricted, and so is a singlet where that lowers it. Each species has the spin that is lowest in ωB97M-V, which is the main method. ωB97M(2) is a double hybrid.", "CCSD(T)": "On restricted Hartree–Fock orbitals, in x2c-TZVPPall, plus MP2's change on going to x2c-QZVPPall with added diffuse functions. Hf to Hg instead have cc-pwCVTZ-PP and cc-pwCVQZ-PP, with core potentials. The valence is correlated, with any shells just under it, and the rest is frozen. It isn't extrapolated to a complete basis.", "thermal_terms": "An ideal gas at 1 bar, of rigid rotors with PBE0-D3(BJ)'s unscaled harmonic vibrations. The entropy of modes under about 100 cm⁻¹ is damped by Grimme's formula. Only one conformer counts, so entropies and free energies of floppy molecules are rough. All the methods share these terms, and the spin–orbit shift.", "charges_and_bond_orders": "Intrinsic charges and spin populations come from the DFT code's own form of intrinsic atomic orbitals, and bond orders are Wiberg–Mayer indices in similar orbitals.", "spin_orbit_coupling": "Its shift is that of self-consistent two-component PBE0, in a triple-zeta basis with spin–orbit core potentials on heavy atoms. A light degenerate radical has its first-order lowering instead, and a free F, Cl or Br atom has its hydride's shift plus that lowering (an atom's from the DFT code's built-in PBE atom)."}, "check_against_measurements": "This reaction counts as unchecked, as the check had too few cases like it. On 30 measured exchange enthalpies (nearly all the mean, per ligand, of replacing all of a centre's halides, methyls or hydrides with HF or water), ωB97M-V is off by a mean of 5 kJ/mol (11%), and passes the marks that were set beforehand.", "check_of_the_search": "Of 139 random reactions that were searched again, with 2.5 times the effort and other random starts, 0 of 263 species and 2 of 32 saddles came out over 4 kJ/mol lower. The largest fall in a barrier was 41 kJ/mol (13%). The reaction enthalpies moved by a mean of 0.1 kJ/mol (0.04%). That leaves out 1 whose repeat hadn't ended.", "products_less_reactants": {"enthalpy_at_298_K_kJ_per_mol": {"ωB97M-V": -86.4, "PBE0-D3(BJ)": -81.5, "r²SCAN-D4": -97.3, "ωB97M(2)": -87.5, "CCSD(T)": -78.3}, "agreement": "The 5 values agree on its sign. They span 19 kJ/mol, or 22% of ωB97M-V's.", "its_parts_kJ_per_mol": {"ωB97M-V electronic energy": -91.5, "spin–orbit shift": 0.3, "PBE0-D3(BJ) zero-point energy": 8.7, "heating to 298 K": -3.9}, "PBE0-D3(BJ)_entropy_at_298_K_J_per_mol_K": 34, "ωB97M-V_Gibbs_energy_at_1_bar_kJ_per_mol": {"298 K": -97, "500 K": -104, "700 K": -111}, "D3(BJ)_dispersion's_part_of_PBE0's_value_kJ_per_mol": 19.5}, "barrier": {"path": "One step, in the reactant's spin, in which one molecule of the co-reactant binds to the centre, and passes a hydrogen to the leaving ligand's donor atom. No other mechanism was searched, and one may be faster. Any complex of the two reactants isn't calculated here. Where a Lewis acid meets a base such as NH3 or H2O, the barrier from their complex can be higher by 100 kJ/mol or more.", "search": "It's the lowest found in 40 tries with the learned potential OrbMol-v2, refined in PBE0-D3(BJ). Only the potential's own saddle, which lies close by, was followed downhill to both sides.", "check_against_measurements": "This kind of step is unchecked, as the check had no such case. A check on 9 measured activation energies (of β-hydride elimination from alkyls of B, Al and Ga, and of the decay of SiH4, Si2H6 and GeH4) missed its marks, as only 5 gave a saddle in PBE0. With ωB97M-V added for such saddles, 9 of the same cases give one, and ωB97M-V is off by a mean of 10 kJ/mol (6.3%), and most on Si2H6, whose saddle lies under its products. Its changes between like molecules are 83% off, and too few are clear for a verdict.", "from_the_separate_reactants_to_the_saddle_without_tunnelling": {"enthalpy_at_298_K_kJ_per_mol": {"ωB97M-V": 88.5, "PBE0-D3(BJ)": 83.0, "r²SCAN-D4": 62.9, "ωB97M(2)": 92.5, "CCSD(T)": 98.9}, "agreement": "The 5 values agree on its sign. They span 36 kJ/mol, or 41% of ωB97M-V's.", "its_parts_kJ_per_mol": {"ωB97M-V electronic energy": 93.6, "spin–orbit shift": 0.1, "PBE0-D3(BJ) zero-point energy": 0.3, "heating to 298 K": -5.6}, "PBE0-D3(BJ)_entropy_at_298_K_J_per_mol_K": -148, "ωB97M-V_Gibbs_energy_at_1_bar_kJ_per_mol": {"298 K": 133, "500 K": 162, "700 K": 191}, "D3(BJ)_dispersion's_part_of_PBE0's_value_kJ_per_mol": -8.0}, "saddle_in_PBE0-D3(BJ)": {"imaginary_wavenumber_cm⁻¹": 1043, "breaking": [{"bond": "F–H", "length_Å": 1.17, "order": 0.35}, {"bond": "Sn–C", "length_Å": 2.452, "order": 0.34}], "forming": [{"bond": "C–H", "length_Å": 1.39, "order": 0.41}, {"bond": "Sn–F", "length_Å": 2.386, "order": 0.16}], "moving_hydrogen's_intrinsic_charge_e": 0.33, "centre's_intrinsic_charge_e": 1.5, "atoms_Å": "Sn 0.000 0.000 0.000; C -3.285 0.360 -1.675; C -1.984 -0.400 -1.384; C -1.514 -1.215 -2.579; H -3.159 1.060 -2.503; H -4.075 -0.347 -1.947; H -3.618 0.931 -0.808; H -2.220 -1.078 -0.559; H -1.204 -0.566 -3.401; H -2.317 -1.859 -2.953; H -0.670 -1.863 -2.331; C 1.965 0.182 -2.209; N 1.785 0.493 -0.807; C 2.211 1.846 -0.510; H 1.404 0.850 -2.879; H 3.027 0.273 -2.468; H 1.664 -0.846 -2.423; H 1.673 2.606 -1.093; H 2.071 2.066 0.550; H 3.281 1.942 -0.733; C -1.134 2.146 1.834; N -0.456 0.878 1.733; C -0.522 0.095 2.941; H -0.674 2.760 2.620; H -2.196 2.026 2.096; H -1.078 2.694 0.896; H 0.009 -0.850 2.820; H -1.558 -0.128 3.242; H -0.055 0.638 3.773; C -0.873 -2.779 0.823; N 0.246 -1.958 0.449; C 1.326 -2.710 -0.141; H -0.548 -3.571 1.511; H -1.358 -3.277 -0.033; H -1.634 -2.195 1.347; H 2.167 -2.053 -0.363; H 1.678 -3.476 0.562; H 1.037 -3.233 -1.067; F -0.829 1.877 -1.218; H -1.359 0.840 -1.321"}}, "rates": {"method": "Transition-state theory for this one path, with no tunnelling or recrossing, for a free precursor molecule in 100 Pa of the co-reactant. It's capped where the step or its reverse would outrun the collisions of hard spheres 5 Å across. Where the two bind by over about 90 kJ/mol, most of the precursor can be held as their complex, and reacts more slowly than this. It's the forward rate alone, in the high-pressure limit, so a small molecule at a reactor's pressure can be far slower, and a surface far faster. The rates aren't checked against measurements, and an error of 10 kJ/mol changes one 8-fold at 300 °C. The methods share their entropies, whose error can be tenfold too, and isn't in the spread.", "200 °C": {"log10_of_the_rate_per_s": {"ωB97M-V": -7.5, "PBE0-D3(BJ)": -6.9, "r²SCAN-D4": -4.6, "ωB97M(2)": -7.9, "CCSD(T)": -8.6}, "spread_across_methods_in_powers_of_ten": 4.0, "in_ωB97M-V": {"set_by": "the saddle", "ΔH_kJ_per_mol": 88, "log10_of_the_prefactor_of_exp(−ΔH/RT)_per_s": 2.2}}, "300 °C": {"log10_of_the_rate_per_s": {"ωB97M-V": -5.7, "PBE0-D3(BJ)": -5.2, "r²SCAN-D4": -3.3, "ωB97M(2)": -6.0, "CCSD(T)": -6.6}, "spread_across_methods_in_powers_of_ten": 3.3, "in_ωB97M-V": {"set_by": "the saddle", "ΔH_kJ_per_mol": 88, "log10_of_the_prefactor_of_exp(−ΔH/RT)_per_s": 2.3}}, "400 °C": {"log10_of_the_rate_per_s": {"ωB97M-V": -4.4, "PBE0-D3(BJ)": -4.0, "r²SCAN-D4": -2.4, "ωB97M(2)": -4.7, "CCSD(T)": -5.2}, "spread_across_methods_in_powers_of_ten": 2.8, "in_ωB97M-V": {"set_by": "the saddle", "ΔH_kJ_per_mol": 88, "log10_of_the_prefactor_of_exp(−ΔH/RT)_per_s": 2.4}}}, "species": [{"species": "Sn(iPr)(NMe2)3", "name": "tris(dimethylamido)(isopropyl)tin", "formula": "C9H25N3Sn", "spin": "singlet", "starts_relaxed": {"by the learned potential": 32, "by DFT, until clearly higher": 2}, "in_PBE0-D3(BJ)": {"bonds_to_the_centre": [{"ligand": "iPr", "count": 1, "distances_Å": {"Sn–C": 2.159}, "bond_order": 0.81, "relaxed_force_constant_N_per_m": 196, "ligand's_intrinsic_charge_e": -0.23}, {"ligand": "NMe2", "count": 1, "distances_Å": {"Sn–N": 2.021}, "bond_order": 0.8, "relaxed_force_constant_N_per_m": 266, "ligand's_intrinsic_charge_e": -0.38}, {"ligand": "NMe2", "count": 2, "distances_Å": {"Sn–N": 2.033}, "bond_order": 0.77, "relaxed_force_constant_N_per_m": 247, "ligand's_intrinsic_charge_e": -0.38}], "angles_degrees": {"C–Sn–N": [110, 117], "N–Sn–N": [101, 117]}, "centre's_charge_e": {"intrinsic": 1.37, "Bader": 2.0}, "dipole_moment_D": 1.28, "highest_filled_level_eV": -5.6, "orbital_gap_eV": 5.3, "zero_point_energy_kJ_per_mol": 886.8, "entropy_at_298_K_J_per_mol_K": 611, "strongest_harmonic_infrared_bands_[cm⁻¹,km/mol]": [[988, 321], [1239, 170], [2944, 487], [2952, 215], [2998, 392]], "atoms_Å": "Sn 0.000 0.000 0.000; C -2.275 1.292 -1.538; C -1.793 -0.112 -1.196; C -1.530 -0.939 -2.447; H -1.533 1.830 -2.134; H -3.196 1.249 -2.130; H -2.477 1.892 -0.649; H -2.548 -0.613 -0.584; H -0.764 -0.477 -3.074; H -2.439 -1.019 -3.053; H -1.194 -1.952 -2.214; C 2.369 0.195 -1.846; N 1.615 0.885 -0.833; C 1.657 2.318 -0.971; H 2.040 0.439 -2.870; H 3.434 0.458 -1.783; H 2.287 -0.886 -1.717; H 1.293 2.667 -1.951; H 1.052 2.797 -0.199; H 2.687 2.687 -0.864; C 0.786 1.462 2.502; N -0.319 1.190 1.617; C -1.578 1.118 2.311; H 0.895 0.711 3.302; H 0.656 2.437 2.991; H 1.724 1.495 1.944; H -2.396 0.906 1.617; H -1.807 2.076 2.798; H -1.601 0.346 3.098; C 1.959 -2.010 1.070; N 0.712 -1.869 0.361; C -0.213 -2.934 0.652; H 2.467 -2.939 0.775; H 1.833 -2.045 2.165; H 2.628 -1.179 0.837; H -1.150 -2.800 0.105; H 0.204 -3.903 0.345; H -0.462 -3.017 1.723"}}, {"species": "HF", "name": "hydrogen fluoride", "formula": "HF", "smiles": "F", "spin": "singlet"}, {"species": "SnF(NMe2)3", "name": "tris(dimethylamido)fluorotin", "formula": "C6H18FN3Sn", "spin": "singlet", "starts_relaxed": {"by the learned potential": 32, "by DFT, until clearly higher": 3}, "in_PBE0-D3(BJ)": {"bonds_to_the_centre": [{"ligand": "F", "count": 1, "distances_Å": {"Sn–F": 1.934}, "bond_order": 0.56, "relaxed_force_constant_N_per_m": 335, "ligand's_intrinsic_charge_e": -0.61}, {"ligand": "NMe2", "count": 2, "distances_Å": {"Sn–N": 2.01}, "bond_order": 0.79, "relaxed_force_constant_N_per_m": 264, "ligand's_intrinsic_charge_e": -0.35}, {"ligand": "NMe2", "count": 1, "distances_Å": {"Sn–N": 1.991}, "bond_order": 0.85, "relaxed_force_constant_N_per_m": 297, "ligand's_intrinsic_charge_e": -0.34}], "angles_degrees": {"F–Sn–N": [102, 116], "N–Sn–N": [106, 125]}, "centre's_charge_e": {"intrinsic": 1.65, "Bader": 2.28}, "dipole_moment_D": 2.59, "highest_filled_level_eV": -6.07, "orbital_gap_eV": 5.43, "zero_point_energy_kJ_per_mol": 648.7, "entropy_at_298_K_J_per_mol_K": 550, "strongest_harmonic_infrared_bands_[cm⁻¹,km/mol]": [[990, 299], [1235, 122], [2964, 443], [2978, 176], [3018, 273]], "atoms_Å": "Sn 0.000 0.000 0.000; F -0.492 1.523 1.086; C 2.193 -0.149 2.034; N 1.865 -0.378 0.646; C 2.577 -1.492 0.068; H 3.259 0.094 2.129; H 1.626 0.696 2.427; H 1.999 -1.023 2.675; H 2.306 -1.622 -0.983; H 2.392 -2.446 0.586; H 3.658 -1.308 0.106; C 1.302 0.989 -2.514; N 0.145 0.334 -1.957; C -1.034 0.429 -2.783; H 2.153 0.911 -1.836; H 1.125 2.056 -2.712; H 1.587 0.522 -3.466; H -1.883 -0.057 -2.300; H -1.315 1.471 -2.992; H -0.867 -0.067 -3.748; C -1.576 -2.496 -0.408; N -1.584 -1.212 0.251; C -2.268 -1.226 1.522; H -1.058 -2.436 -1.369; H -1.097 -3.289 0.187; H -2.605 -2.820 -0.612; H -2.240 -0.238 1.983; H -3.322 -1.495 1.375; H -1.844 -1.951 2.234"}}, {"species": "C3H8", "name": "propane", "formula": "C3H8", "smiles": "CCC", "spin": "singlet"}], "run_times": ["search over shapes, conformers and spins, with the learned potential OrbMol-v2, 4 runs (2 to 38 atoms): 10 to 748 s each on 4 vCPUs (AMD EPYC).", "PBE0-D3(BJ) relaxations and vibrations, in the DFT code, 2 runs (29 to 38 atoms): 293 to 469 s each on 16 vCPUs (AMD EPYC).", "single points in four functionals, with PBE0's charges and bond orders, in the DFT code, 3 runs (29 to 40 atoms): 97 to 277 s each on 16 vCPUs (AMD EPYC).", "PBE0-D3(BJ) relaxations and vibrations, in the DFT code, 2 runs (2 to 11 atoms): 4 to 12 s each on 4 vCPUs (AMD EPYC).", "single points in four functionals, with PBE0's charges and bond orders, in the DFT code, 2 runs (2 to 11 atoms): 9 to 34 s each on 4 vCPUs (AMD EPYC).", "PBE0 single points without and with spin–orbit coupling, in the DFT code, 2 runs (38 to 40 atoms): 36 to 37 s each on 16 vCPUs (AMD EPYC).", "CCSD(T) in a triple-zeta basis, and MP2 in a quadruple-zeta one, in the DFT code, 3 runs (29 to 40 atoms): 51 to 112 s each on one H200.", "PBE0 single points without and with spin–orbit coupling, in the DFT code, 2 runs (2 to 11 atoms): 3 to 6 s each on 4 vCPUs (AMD EPYC).", "CCSD(T) in a triple-zeta basis, and MP2 in a quadruple-zeta one, in the DFT code (2 atoms): 3 s on 4 vCPUs (AMD EPYC).", "PBE0 single points without and with spin–orbit coupling, in the DFT code (29 atoms): 15 s on 8 vCPUs (AMD EPYC).", "CCSD(T) in a triple-zeta basis, and MP2 in a quadruple-zeta one, in the DFT code (11 atoms): 12 s on 8 vCPUs (AMD EPYC).", "search for the saddle point, with the learned potential OrbMol-v2 (40 atoms): 2,448 s on 4 vCPUs (AMD EPYC).", "PBE0-D3(BJ) saddle search and vibrations, in the DFT code (40 atoms): 681 s on 16 vCPUs (Intel Xeon)."]}